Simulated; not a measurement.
{"property": "binding energies and charge levels of a defect pair", "host": "wurtzite GaN", "formula": "GaN", "space_group": "P6_3mc", "defect": "Ca on a site of Ga next to a vacancy of N", "symbol": "Ca_Ga–v_N", "method": "The defects' values and the gaps are calculated by DFT, and not measured. The main ones are the hybrid HSE06's, with r²SCAN's beside them where those were obtained. The program is the DFT code, a plane-wave PAW code, at 420 eV, with one mean-value k-point in each supercell. In every functional the cell is held at r²SCAN's lattice, and the host's sites and the distances between them are r²SCAN's. At each charge r²SCAN relaxed many starts in the small cell (sites, bonds made or broken, spins and random moves), and the best of those in the main cell. HSE06 then relaxed the best few at the charges that might be stable, with further starts where a carrier might settle on one atom. Charged cells have Kumagai and Oba's correction (Phys. Rev. B 89, 195205), by our own code, with the static permittivity. Band edges are the perfect crystal's in the same functional, a hybrid's from a coarse mesh plus r²SCAN's change to a fine one, and they aren't shifted to the measured gap. As a check of the size, r²SCAN's lowest structures were relaxed again in the large cell. There is no spin–orbit coupling, dispersion term or vibrational energy. Each run's spin is collinear and fixed. Open shells with no net spin were tried only on dangling bonds in a covalent crystal, or where some moments had turned over by themselves. Holes on separate anions were mostly tried only with parallel spins, so their net spin is undecided.", "known_error": "Against 60 measured levels of pairs, most of them in Si and none a deep one in an oxide, this method's HSE06 missed by 0.09 eV on average and by at most 0.42, so close levels or spins may be in the wrong order, and 14 of the 60 came out metastable or at or beyond a band's edge. Against 18 measured binding energies HSE06 missed by 0.21 eV on average and by at most 0.74, nearly always binding too strongly. Other functionals' values weren't checked against measurements. Levels in wide-gap oxides and nitrides are probably less sure, since they move with the share of exact exchange. The large cell moved about 95% of r²SCAN's levels and bindings by 0.09 eV or less, though it tends to move a layered host's further. Searching 61 defects again, with three times the random moves, found a lower state in HSE06 for 5 of them, by 0.2 to 0.5 eV, and at 7 of 183 stable charges.", "definitions": "The two parts are nearest neighbours of their kinds of site, and an interstitial lies beside its partner or on an atom beside it. A binding energy is the separate parts' energy less the pair's, so it's positive where they attract. At a fixed charge the parts share it in the cheapest way that their counted states allow, which may leave a hole (h⁺) or an electron (e⁻) to the crystal. At a given Fermi level each has its own stable charge, and electrons come and go at that level. A neutral defect is the lowest of its neutral state and its charged ones with their carriers given to the crystal, at the band's edge or self-trapped. Each charge has the lowest sites, shape and spin that were found for it, so a level may join states on unlike sites. Levels are thermodynamic. Stable charges, structures and unlabelled values are HSE06's. A level at or just beyond an edge is of a localised state, and may lie inside the real gap, above all where HSE06's is too narrow. Another functional's values are for the same charges, from its own valence band, and may lie outside its own gap. They're left out where no such state was obtained in it, or its lowest isn't counted. A state isn't counted if a carrier has over 30% of its weight spread on the far half of the atoms, so shallow, hydrogen-like levels are missing, and such a donor or acceptor shows as charged across the gap. Nor is one in which the host breaks down at an extreme charge, by joining its anions with more holes than the parts bring or by further atoms leaving their sites, though most that have a milder charge's shape do count, as do most pairs with v_O at +2. Such states weren't searched in full. A state's energy is its cell's less the perfect cell's, with its electrons exchanged at the valence band's top and no reservoir for its atoms. Its nearest atoms are in Å from its middle. An atom's moment is the spin in its share of the cell, which can be a neighbour's dangling bond's. A small v is a vacancy.", "notes_with_values_in_HSE06_unless_they_name_another_method": [], "band_gap_eV": {"HSE06": 3.2, "r2SCAN": 2.35}, "binding_energies": {"at_fixed_charge": [{"reaction": "Ca_Ga(0) + v_N(+2) → Ca_Ga–v_N(+2)", "binding_eV": {"HSE06": 2.3, "r2SCAN": 2.09, "r2SCAN_in_the_large_cell": 2.06}}, {"reaction": "Ca_Ga(0) + v_N(+1) → Ca_Ga–v_N(+1)", "binding_eV": {"HSE06": 1.8, "r2SCAN": 1.64, "r2SCAN_in_the_large_cell": 1.62}}, {"reaction": "Ca_Ga(-1) + v_N(+1) → Ca_Ga–v_N(0)", "binding_eV": {"HSE06": 1.38, "r2SCAN": 1.41, "r2SCAN_in_the_large_cell": 1.38}}], "by_fermi_level_in_HSE06": [{"fermi_level": "the valence band's top", "reaction": "Ca_Ga(+1) + v_N(+3) + 2 e⁻ → Ca_Ga–v_N(+2)", "binding_eV": {"HSE06": 1.8}}, {"fermi_level": "mid-gap", "reaction": "Ca_Ga(-1) + v_N(+1) → Ca_Ga–v_N(0)", "binding_eV": {"HSE06": 1.38}}, {"fermi_level": "the conduction band's bottom", "reaction": "Ca_Ga(-1) + v_N(0) → Ca_Ga–v_N(0) + e⁻", "binding_eV": {"HSE06": 1.27}}], "between_neutral_defects_in_HSE06": {"binding_eV": {"HSE06": 3.98}, "with_their_carriers_in_the_crystal": []}, "further_apart_in_r2SCAN": {"charge": 2, "about": "Some pairings beyond nearest neighbours, on the nearest pair's kinds of site, each relaxed once at its spin, with no search. A negative energy means that it's bound more strongly.", "pairings": [{"sites_apart_Å": 3.23, "energy_above_the_nearest_pair_eV": {"r2SCAN": 0.89}}, {"sites_apart_Å": 3.73, "energy_above_the_nearest_pair_eV": {"r2SCAN": 1.22}}, {"sites_apart_Å": 3.74, "energy_above_the_nearest_pair_eV": {"r2SCAN": 1.29}}, {"sites_apart_Å": 4.54, "energy_above_the_nearest_pair_eV": {"r2SCAN": 1.28}}, {"sites_apart_Å": 4.54, "energy_above_the_nearest_pair_eV": {"r2SCAN": 1.3}}]}}, "stable_charges_in_HSE06": [2, 1, 0], "charge_transition_levels": [{"transition": "(+2/+1)", "above_valence_band_eV": {"HSE06": 0.88, "r2SCAN": 0.31, "r2SCAN_in_the_large_cell": 0.3}, "below_conduction_band_in_HSE06_eV": 2.31}, {"transition": "(+1/0)", "above_valence_band_eV": {"HSE06": 0.91, "r2SCAN": 0.39, "r2SCAN_in_the_large_cell": 0.4}, "below_conduction_band_in_HSE06_eV": 2.28}], "parts_alone": {"Ca_Ga": {"stable_charges_in_HSE06": [1, 0, -1], "charge_transition_levels": [{"transition": "(+1/0)", "above_valence_band_eV": {"HSE06": 0.03}, "below_conduction_band_in_HSE06_eV": 3.17}, {"transition": "(0/-1)", "above_valence_band_eV": {"HSE06": 0.49, "r2SCAN": 0.16, "r2SCAN_in_the_large_cell": 0.16}, "below_conduction_band_in_HSE06_eV": 2.71}]}, "v_N": {"stable_charges_in_HSE06": [3, 1, 0], "charge_transition_levels": [{"transition": "(+3/+1)", "above_valence_band_eV": {"HSE06": 0.43, "r2SCAN": -0.14, "r2SCAN_in_the_large_cell": -0.13}, "below_conduction_band_in_HSE06_eV": 2.77}, {"transition": "(+1/0)", "above_valence_band_eV": {"HSE06": 3.09, "r2SCAN": 2.42, "r2SCAN_in_the_large_cell": 2.42}, "below_conduction_band_in_HSE06_eV": 0.11}], "levels_of_metastable_charges_between": [{"transition": "(+3/+2)", "above_valence_band_eV": {"HSE06": 0.47, "r2SCAN": -0.13, "r2SCAN_in_the_large_cell": -0.11}, "below_conduction_band_in_HSE06_eV": 2.73}, {"transition": "(+2/+1)", "above_valence_band_eV": {"HSE06": 0.38, "r2SCAN": -0.15, "r2SCAN_in_the_large_cell": -0.14}, "below_conduction_band_in_HSE06_eV": 2.81}], "levels_at_or_just_beyond_an_edge_in_HSE06": [{"transition": "(0/-1)", "above_valence_band_eV": {"HSE06": 3.19, "r2SCAN": 2.61, "r2SCAN_in_the_large_cell": 2.61}, "below_conduction_band_in_HSE06_eV": 0.01}]}}, "states": [{"method": "HSE06", "charge": 2, "stable_for_fermi_levels_eV": [0.0, 0.88], "net_spin_μB": 0, "structure": "One Ca lies 0.35 Å from a 4-fold site of Ga, with 3 N at 2.21 to 2.25 Å. A 4-fold site of N is empty, 1.61 Å from the Ca.", "energy_eV": {"HSE06": 2350.659}, "of_which_Kumagai_Oba_correction_eV": 0.592, "nearest_atoms": ["Ca -0.67 0.39 0.23", "N -2.64 -0.47 -0.28", "N -0.91 2.52 -0.28", "N -0.90 0.52 2.46", "Ga 0.68 -2.68 0.56", "Ga 2.66 0.75 0.57", "Ga 0.68 -0.39 -2.77"], "next_state_found": {"method": "HSE06", "higher_by_eV": {"HSE06": 0.28}, "net_spin_μB": 0, "structure": "One Ca lies on a 4-fold site of Ga, with 3 N at 2.21 Å. A 4-fold site of N is empty, 1.66 Å from the Ca."}}, {"method": "HSE06", "charge": 1, "stable_for_fermi_levels_eV": [0.88, 0.91], "net_spin_μB": 1, "structure": "One Ca lies on a 4-fold site of Ga, with 3 N at 2.21 to 2.25 Å. A 4-fold site of N is empty, 1.69 Å from the Ca. Its largest moments, in μB, are 0.19 on Ga, 0.19 on Ga, 0.13 on Ca and 0.13 on Ga.", "energy_eV": {"HSE06": 2351.542}, "of_which_Kumagai_Oba_correction_eV": 0.142, "nearest_atoms": ["Ca -0.70 0.40 0.25", "Ga 0.74 -2.46 0.46", "Ga 2.50 0.59 0.46", "N -2.64 -0.50 -0.31", "N -0.89 2.54 -0.30", "N -0.88 0.51 2.48", "Ga 0.73 -0.42 -2.53"], "next_state_found": {"method": "HSE06", "higher_by_eV": {"HSE06": 0.15}, "net_spin_μB": 1, "structure": "One Ca lies on a 4-fold site of Ga, with 3 N at 2.21 Å. A 4-fold site of N is empty, 1.74 Å from the Ca. Its largest moments, in μB, are 0.17 on Ga, 0.17 on Ga, 0.17 on Ga and 0.12 on Ca."}}, {"method": "HSE06", "charge": 0, "stable_for_fermi_levels_eV": [0.91, 3.2], "net_spin_μB": 0, "structure": "One Ca lies on a 4-fold site of Ga, with 3 N at 2.21 to 2.24 Å. A 4-fold site of N is empty, 1.77 Å from the Ca.", "energy_eV": {"HSE06": 2352.455}, "of_which_Kumagai_Oba_correction_eV": 0, "nearest_atoms": ["Ca 0.00 0.85 0.27", "Ga 1.56 -1.83 0.34", "Ga -1.57 -1.83 0.34", "Ga 0.00 -0.92 -2.26", "N 1.77 2.02 -0.33", "N -1.77 2.02 -0.33", "N 0.00 0.99 2.50"], "next_state_found": {"method": "HSE06", "higher_by_eV": {"HSE06": 0.11}, "net_spin_μB": 0, "structure": "One Ca lies on a 4-fold site of Ga, with 3 N at 2.21 Å. A 4-fold site of N is empty, 1.83 Å from the Ca."}}, {"method": "HSE06", "charge": -1, "stable_for_fermi_levels_eV": null, "net_spin_μB": 1, "structure": "One Ca lies on a 4-fold site of Ga, with 3 N at 2.22 to 2.27 Å. A 4-fold site of N is empty, 1.71 Å from the Ca. Its largest moments, in μB, are 0.33 on Ga and 0.10 on Ca.", "energy_eV": {"HSE06": 2355.77}, "of_which_Kumagai_Oba_correction_eV": 0.174}, {"method": "HSE06", "charge": -2, "stable_for_fermi_levels_eV": null, "net_spin_μB": 0, "structure": "One Ca lies on a 4-fold site of Ga, with 3 N at 2.23 to 2.28 Å and 1 Ga at 2.86 Å. A 4-fold site of N is empty, 1.69 Å from the Ca.", "energy_eV": {"HSE06": 2359.583}, "of_which_Kumagai_Oba_correction_eV": 0.669}], "search": {"charges_tried": [-2, -1, 0, 1, 2, 3, 4], "r2SCAN_relaxations_in_the_small_cell": 294, "r2SCAN_relaxations_in_the_main_cell": 29, "HSE06_relaxations": 10}, "host_crystal": {"lattice": "relaxed in r²SCAN", "primitive_cell_Å": ["3.1830 0.0000 0.0000", "-1.5915 2.7566 0.0000", "0.0000 0.0000 5.1833"], "atoms_Å": ["Ga 0.0000 1.8377 0.0001", "Ga 1.5915 0.9189 2.5917", "N 0.0000 1.8377 1.9530", "N 1.5915 0.9189 4.5447"], "static_permittivity_in_r2SCAN_xx_yy_zz": [9.6, 9.6, 10.6], "supercells": {"small": {"atoms": 72, "nearest_image_Å": 9.9}, "main": {"atoms": 156, "nearest_image_Å": 12.6, "matrix": [[3, -1, 1], [-2, -3, 2], [1, -2, -2]], "k_point": [0.23, 0.27, 0.25]}, "large": {"atoms": 312, "nearest_image_Å": 16.4}}}, "run_times": ["search of many r²SCAN relaxations, four at a time, in the small cell, 12 runs (71 to 72 atoms): 609 to 1,011 s each on 16 vCPUs (AMD EPYC).", "r²SCAN relaxation, in the main cell, 35 runs: 49 to 314 s each on 8 vCPUs (AMD EPYC).", "HSE06 band edges, in the primitive cell (4 atoms): 11 s on 32 vCPUs (AMD EPYC).", "r²SCAN band edges, in the primitive cell, 2 runs (4 atoms): 6 to 9 s each on 32 vCPUs (AMD EPYC).", "HSE06 relaxation, in the main cell, 11 runs: 6 to 12 s each on one H100.", "r²SCAN relaxation, in the large cell: 58 s on 32 vCPUs (AMD EPYC).", "r²SCAN relaxation, in the large cell, 4 runs: 5 to 10 s each on one H100."]}